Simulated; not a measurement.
{"formula": "Sc4GeSiC2", "space_group": "P-6m2", "property": "electric field gradients and quadrupole couplings", "method": {"name": "r²SCAN", "program": "dft", "known_error": "In our tests on 74 crystals, 83 quadrupole couplings of various elements lay typically 10% from the measured ones, and within 25% four times in five, though small ones can be far off."}, "notes": ["The gradients are for atoms at rest. Vzz is the tensor's principal value of largest size. A coupling is the size of eQVzz/h, for the isotope's tabulated quadrupole moment Q (Stone, IAEA, INDC(NDS)-0833, 2021). A site's number counts its element's sites in the structure's order."], "caution": "Some of these results are doubtful; see the notes after them.", "values": {"sites": {"Sc1": {"Vzz_1e21_V_per_m2": 0.41, "asymmetry": 0.0, "Vzz_axis": "along c", "isotope": "45Sc", "quadrupole_coupling_size_MHz": 2.2, "highest_NQR_line_MHz": 0.471}, "Sc2": {"Vzz_1e21_V_per_m2": 0.66, "asymmetry": 0.0, "Vzz_axis": "along c", "isotope": "45Sc", "quadrupole_coupling_size_MHz": 3.53, "highest_NQR_line_MHz": 0.756}, "Ge": {"Vzz_1e21_V_per_m2": -27.9, "asymmetry": 0.0, "isotope": "73Ge", "quadrupole_coupling_size_MHz": 132, "highest_NQR_line_MHz": 22.0}, "Si": {"Vzz_1e21_V_per_m2": -10.7, "asymmetry": 0.0}, "C": {"Vzz_1e21_V_per_m2": 0.47, "asymmetry": 0.0}}}, "structure": {"cell": {"a": 3.308, "c": 13.951}, "sites": [["Sc", "2g", 0, 0, 0.3399], ["Sc", "2h", "1/3", "2/3", 0.1628], ["Ge", "1a", 0, 0, 0], ["Si", "1d", "1/3", "2/3", 0.5], ["C", "2i", "2/3", "1/3", 0.2509]], "relaxed_in": "r²SCAN", "starting_structure": "a calculated one from the Open Quantum Materials Database"}, "ground_state": {"method": "r²SCAN", "program": "dft", "energy_above_hull_meV_per_atom": 78, "magnetic_order": "none"}, "notes_on_the_results": {"notes": ["At Ge, Si and C, a coarser mesh of k-points may change the gradient by up to a quarter, or by 0.04 × 10²¹ V/m² where it is small."]}, "run_times": {"this_property": ["r²SCAN single point with electric field gradients (8 atoms, 3,750 k-points): 10 s on 16 vCPUs (AMD EPYC).", "r²SCAN single point with electric field gradients (8 atoms, 1,805 k-points): 24 s on 4 vCPUs (AMD EPYC).", "Together these used 4.3 vCPU-minutes."]}}